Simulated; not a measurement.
{"formula": "C3H4F3NO", "space_group": "P2_1/c", "property": "Bader charges", "method": {"name": "r²SCAN+rVV10, with Bader's analysis of the density", "program": "our DFT code", "known_error": "In our tests on over 100 crystals, our DFT code's and VASP's mean charges of an element differed by 0.01 e in the median, and by about 0.3 e at most, in perchlorates, where our DFT code's match a calculation with all the electrons."}, "notes": ["Sites are numbered by element in the order of the structure's list, and are given only where an element's atoms differ by 0.05 e or more.", "A Bader charge is not an oxidation state: in a salt it's usually smaller, and in an alloy it also counts how the atoms share the space.", "Our own script averages the atoms' charges, and gives any maximum of the density on a bond between two like atoms of a non-metal or metalloid to those atoms.", "The remaining notes are on the crystal's structure and ground state.", "In a crystal of molecules, the gap in r²SCAN+rVV10 was typically 35 to 45% narrower than by G₀W₀ in our tests."], "structure": {"cell": {"a": 4.681, "b": 16.463, "c": 6.492, "beta": 109.58}, "sites": [["C", "4e", 0.0432, 0.2449, 0.0433], ["C", "4e", 0.2747, 0.6244, 0.524], ["C", "4e", 0.2818, 0.5733, 0.7189], ["H", "4e", 0.0446, 0.1902, 0.505], ["H", "4e", 0.0942, 0.6015, 0.3813], ["H", "4e", 0.4007, 0.7418, 0.6586], ["H", "4e", 0.4921, 0.6178, 0.4986], ["O", "4e", 0.2666, 0.2102, 0.171], ["N", "4e", 0.221, 0.7085, 0.5594], ["F", "4e", 0.0106, 0.5713, 0.7504], ["F", "4e", 0.3569, 0.004, 0.1935], ["F", "4e", 0.5161, 0.1015, 0.5945]], "relaxed_in": "r²SCAN+rVV10", "starting_structure": "a measured one from the Crystallography Open Database"}, "values": {"mean_charges_e": {"C": 1.26, "H": 0.21, "O": -1.25, "N": -1.33, "F": -0.68}, "charges_of_unlike_sites_e": {"C1": 1.53, "C2": 0.4, "C3": 1.83, "H1": 0.09, "H2": 0.11, "H3": 0.53, "H4": 0.12}, "mean_basin_volumes_Å3": {"C": 5.7, "H": 5.0, "O": 17.1, "N": 13.3, "F": 15.1}}, "ground_state": {"method": "r²SCAN+rVV10", "program": "our DFT code", "energy_above_hull_meV_per_atom": 203, "magnetic_order": "none"}, "notes_on_the_results": {"notes": ["The basins leave out 5% of the cell, where the density is under 0.001 electrons per bohr³.", "The remaining notes are on the crystal's structure and ground state.", "Its volume ends 7% smaller than in the measured structure from which it began. The calculation leaves out thermal and zero-point expansion."]}, "run_times": {"this_property": ["Our DFT code, r²SCAN+rVV10 single point with Bader charges (48 atoms, 96 k-points): 69 s on 16 vCPUs (Intel Xeon)."]}}